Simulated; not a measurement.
{"formula": "BaAu2Sb2", "space_group": "P4/nmm", "property": "orbital make-up of the electronic states", "method": {"name": "r²SCAN+rVV10, with Löwdin's projections of the states", "program": "our DFT code", "known_error": "In our tests on 61 crystals, our DFT code and VASP agreed within 0.05 eV on a centre and 1 point on a share nine times in ten, but another choice of orbitals often changes a share by 10 to 60% of itself, and typically moves a centre by 0.1 eV, or by 0.3 for an early metal's d and 0.7 for a metal's p."}, "notes": ["Our DFT code projects the states on free atoms' orbitals, made orthogonal by Löwdin's method, and our own script averages over energy, so counts and shares are approximate.", "A shell's centre is the mean energy of the middle 80% of its filled states, over all its element's atoms, and its marks are the means around their 10% and 90% points. Its count includes its share of the bonds, so a formally empty shell has one too.", "Energies are from the Fermi level, and states are counted down to −12 eV, or −17 for Ba 5p, Sb 5s and Sb 5p. A shell may have gaps between its marks, so its centre is a mean and needn't be a level. Weight in a distant band can pull a mark far out, and the centre too.", "Densities of states are of both spins, and are converged to about 5%, except beside narrow peaks and in dips. Those at the Fermi level are averaged over about 0.1 eV, so beside a steep edge they take in its tail.", "The rest of the states lies in shells that aren't named, such as most elements' outer s, or in no orbital, as between the atoms. Most metals' empty p shells aren't projected on, so their neighbours' counts and shares take in part of that weight.", "The empty d shell of Ba is projected on for the shares, and not for the counts.", "The d shell of Ba is wide enough to take in part of the neighbours' states, so its weight at the Fermi level can be too high.", "These states are calculated without spin–orbit coupling, which would split Au 5d, Ba 5p and Sb 5p."], "structure": {"origin_choice": 2, "cell": {"a": 4.922, "c": 10.891}, "sites": [["Ba", "2c", 0.25, 0.25, 0.2407], ["Au", "2a", 0.75, 0.25, 0], ["Au", "2c", 0.25, 0.25, 0.6261], ["Sb", "2b", 0.75, 0.25, 0.5], ["Sb", "2c", 0.25, 0.25, 0.8741]], "relaxed_in": "r²SCAN+rVV10", "starting_structure": "a calculated one from the Open Quantum Materials Database"}, "values": {"filled_shells": {"Ba 5p": {"electrons_per_atom": 6.0, "centre_eV": -13.9, "lower_mark_eV": -14.0, "upper_mark_eV": -13.4}, "Au 5d": {"electrons_per_atom": 9.7, "centre_eV": -4.92, "lower_mark_eV": -6.0, "upper_mark_eV": -3.3}, "Sb 5s": {"electrons_per_atom": 1.8, "centre_eV": -9.55, "lower_mark_eV": -11.2, "upper_mark_eV": -3.2}, "Sb 5p": {"electrons_per_atom": 3.9, "centre_eV": -3.31, "lower_mark_eV": -6.4, "upper_mark_eV": -0.7}}, "states_at_the_fermi_level_per_eV_per_atom": 0.42, "mean_states_per_eV_per_atom_in_ranges_from_the_fermi_level": {"−1.5 to 0 eV": 0.44, "−0.3 to 0 eV": 0.38, "0 to 0.3 eV": 0.35, "0 to 1.5 eV": 0.28}, "shares_at_the_fermi_level_percent": {"Sb 5p": 58, "Au 5d": 15, "Ba 5d": 13, "Sb 5s": 4, "the rest": 10}, "states_at_the_fermi_level_per_eV_per_atom_of_its_element": {"Ba 5d": 0.26, "Au 5d": 0.16, "Sb 5s": 0.038, "Sb 5p": 0.61}}, "ground_state": {"method": "r²SCAN+rVV10", "program": "our DFT code", "energy_above_hull_meV_per_atom": 0, "magnetic_order": "none"}, "notes_on_the_results": {"notes": ["Within 1.5 eV of the Fermi level the density of states, per eV and atom and averaged over about 0.1 eV, is highest (0.58) at −1.30 eV. Within 1.5 eV of the Fermi level it is lowest (0.19) at +0.95 eV."]}, "run_times": {"this_property": ["Our DFT code, r²SCAN+rVV10 single point with density of states, 2 runs (10 atoms, 196 k-points, 1,176-point k-mesh for the density of states): 17 to 25 s each on 16 vCPUs (AMD EPYC).", "Of these, the runs added for the analysis of the shells (methods run: r²SCAN+rVV10) used 6.7 vCPU-minutes.", "Of these, the runs added for the analysis of the Fermi level (methods run: r²SCAN+rVV10) used 4.5 vCPU-minutes.", "A calculation may also rest on runs that weren't added for it."]}}